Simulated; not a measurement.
{"formula": "AgGaSe2", "space_group": "I-42d", "property": "effective masses", "method": {"name": "r²SCAN+rVV10 without spin–orbit coupling or phonons, as the bare bands' conductivity masses, averaged over each edge's carriers at 300 K", "program": "The DFT code and BoltzTraP2 26.3.1", "known_error": "In our tests against HSE06 with spin–orbit coupling, r²SCAN's mean masses were 8% off for the electrons of 12 semiconductors and 13% off for the holes of nine, which were mostly too light."}, "notes": ["A carrier's mass is the harmonic mean over directions.", "The distance to the next band is the least at one k-point, among the states within 0.1 eV of the edge.", "The remaining notes are on the crystal's structure and ground state.", "r²SCAN+rVV10 puts Cu's and Ag's filled d levels too high, so such a compound's gap is typically 0.6 to 1.1 eV too narrow, and can close."], "values": {"electron_mass_mₑ": 0.11, "electron_masses_by_direction_mₑ": {"in the ab plane": 0.11, "along c": 0.1}, "electron_density_of_states_mass_mₑ": 0.1, "effective_density_of_conduction_states_at_300_K_per_cm3": 8.2e+17, "conduction_bottom_at": "Γ", "distance_to_the_next_conduction_band_eV": 1.76, "hole_mass_mₑ": 0.55, "hole_masses_by_direction_mₑ": {"in the ab plane": 0.84, "along c": 0.32}, "hole_density_of_states_mass_mₑ": 0.64, "effective_density_of_valence_states_at_300_K_per_cm3": 1.3e+19, "valence_top_at": "Γ", "distance_to_the_next_valence_band_eV": 0.2}, "structure": {"cell": {"a": 5.989, "c": 10.916}, "sites": [["Ag", "4a", 0, 0, 0], ["Ga", "4b", 0, 0, 0.5], ["Se", "8d", 0.2813, 0.25, 0.125]], "relaxed_in": "r²SCAN+rVV10", "starting_structure": "a calculated one from the Open Quantum Materials Database"}, "ground_state": {"method": "r²SCAN+rVV10", "program": "dft", "energy_above_hull_meV_per_atom": 0, "magnetic_order": "none"}, "notes_on_the_results": {"notes": ["The remaining notes are on the crystal's structure and ground state.", "The crystal's relaxation began in space group Cc with 8 atoms in the primitive cell, and ended within 0.03 Å of the higher symmetry of space group I-42d.", "An estimate puts this formula's other structure higher. It rests on a stored DFT result in the DFT code's r²SCAN+rVV10."]}, "run_times": {"this_property": ["r²SCAN+rVV10 single point with band energies, 5 runs (8 atoms, 120 k-points): from 11 s (bands at 72 k-points) to 24 s (bands at 320 k-points) on 16 vCPUs (AMD EPYC), summing to 96 s.", "r²SCAN+rVV10 single point with band energies (8 atoms, 120 k-points, bands at 18 k-points): 21 s on 4 vCPUs (AMD EPYC).", "BoltzTraP2, band interpolation and Boltzmann transport (8 atoms, 4 bands, 623 irreducible k-points): 49 s on 4 vCPUs (AMD EPYC).", "Together these used 30 vCPU-minutes."]}}